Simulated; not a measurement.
{"formula": "C12H8Br2GeN2", "space_group": "C2/c", "property": "relaxed structure and formation energy", "method": {"name": "r²SCAN+rVV10", "program": "dft", "known_error": "On molecular and organic crystals with hydrogen in our tests, none with a Hubbard U, it put 14 formation energies 0.1 eV per atom below their measured enthalpies, and made volumes 5% too small, on average. Its competing phases and elements may have used any of our builds. Put on one zero, their energies agreed within 0.13 meV per atom in nine of ten, but about one magnetic run in fifty ended in another state."}, "notes": ["The hull is built from a list of measured and predicted phases of these elements, in the same method. Most of those were relaxed by a learned potential and then loosely by DFT, which in a few left the potential's cell as it was.", "The formation energy leaves out zero-point energy, which matters with so much hydrogen.", "The cohesive energy is relative to free atoms, and not to free molecules.", "An organic compound can lie far above the hull and still keep, since its bonds change only over high barriers.", "The groups are judged by their atoms' distances, and leave out bonds to metals.", "A label such as H1 counts that element's sites, in the structure's order.", "Our list of phases has no other structure of this formula, so none was compared."], "caution": "Some of these results are doubtful; see the notes after them.", "structure": {"cell": {"a": 11.124, "b": 14.456, "c": 7.247, "beta": 89.95}, "sites": [["N", "8f", 0.0597, 0.1735, 0.4082], ["H", "8f", 0.0632, 0.4893, 0.3907], ["H", "8f", 0.135, 0.1019, 0.6256], ["H", "8f", 0.1519, 0.3984, 0.6597], ["H", "8f", 0.1891, 0.2438, 0.8002], ["Ge", "4e", 0, 0.0606, 0.25], ["C", "8f", 0.032, 0.2567, 0.3345], ["C", "8f", 0.033, 0.4252, 0.3289], ["C", "8f", 0.0645, 0.3408, 0.4184], ["C", "8f", 0.1142, 0.1699, 0.5712], ["C", "8f", 0.1235, 0.3356, 0.5897], ["C", "8f", 0.1456, 0.2503, 0.6671], ["Br", "8f", 0.2, 0.0771, 0.0279]], "relaxed_in": "r²SCAN+rVV10", "before_relaxation": {"source": "a measured one from the Crystallography Open Database", "space_group": "C2/c", "cell": {"a": 11.226, "b": 14.703, "c": 7.272, "beta": 91.09}, "sites": [["N", "8f", 0.0598, 0.1719, 0.4088], ["H", "8f", 0.0572, 0.4767, 0.3822], ["H", "8f", 0.1342, 0.1109, 0.6258], ["H", "8f", 0.1482, 0.3854, 0.6554], ["H", "8f", 0.1843, 0.2434, 0.7873], ["Ge", "4e", 0, 0.0603, 0.25], ["C", "8f", 0.0323, 0.2546, 0.3355], ["C", "8f", 0.0324, 0.4205, 0.3296], ["C", "8f", 0.0642, 0.3369, 0.4199], ["C", "8f", 0.1156, 0.1684, 0.5732], ["C", "8f", 0.1241, 0.3316, 0.5928], ["C", "8f", 0.1471, 0.2476, 0.6692], ["Br", "8f", 0.1965, 0.0757, 0.0314]]}}, "values": {"formation_energy_eV_per_atom": -0.071, "energy_above_hull_meV_per_atom": 217, "cohesive_energy_eV_per_atom": 5.18, "band_gap_eV": 1.59, "gap_is_direct": false, "least_direct_gap_eV": 1.68, "density_g_per_cm3": 2.35, "volume_Å3_per_atom": 11.65, "magnetic_order": "none", "covalent_groups_of_non_metals_per_formula_unit": {"C12H8N2": 1}, "dimensions_of_bonding": 0, "is_polar": false, "nearest_neighbours_Å": {"H–C": 1.08, "N–C": 1.33, "C–C": 1.36, "N–Ge": 2.1, "Ge–Br": 2.75}, "neighbours": {"N": "2 C at 1.33 and 1.35 Å (119° apart) and 1 Ge at 2.10 Å", "H1, H2, H3 and H4": "1 C at 1.08 to 1.09 Å", "Ge": "2 N at 2.10 Å (78° apart) and 2 Br at 2.75 Å [GeN₂Br₂, all to one side, with angles of 78, 83, 90 and 170°]", "C1": "1 N at 1.35 Å and 2 C at 1.41 and 1.42 Å", "C2, C5 and C6": "1 H at 1.08 to 1.09 Å and 2 C at 1.36 to 1.43 Å (C–C–C 119 to 121°)", "C3": "3 C (2 at 1.41 and 1 at 1.43 Å)", "C4": "1 H at 1.08 Å, 1 N at 1.33 Å and 1 C at 1.40 Å (N–C–C 122°)", "Br": "1 Ge at 2.75 Å"}, "shortest_distances_of_other_pairs_Å": {"Ge–C": 2.92}, "lowest_mixture_of_other_formulas": [{"formula": "NH4Br", "space_group": "P-43m", "share_of_atoms": 0.48, "formation_energy_eV_per_atom": -0.6, "structure_is_from": "the Materials Project"}, {"formula": "C", "share_of_atoms": 0.48}, {"formula": "Ge", "share_of_atoms": 0.04}], "energy_above_that_mixture_meV_per_atom": 217}, "measured": ["Measured at 120 K: a = 11.226 Å, b = 14.703 Å, c = 7.272 Å and β = 91.09° (Cheng et al., Dalton transactions, 2010; COD 7024098). The relaxed volume is 2.9% smaller. In the measured cell, the relaxed fractional coordinates put every atom but H within 0.07 Å of its measured place, and every H within 0.21 Å. A measured place of H is often rough, above all where it was found with X-rays, which hardly see H and put it too near the atom that it is bonded to."], "notes_on_the_results": {"notes": ["DFT reaches this structure both by itself and after a learned potential has taken the relaxation's first steps. No distortion of lower symmetry was looked for, except any that an order of spins or orbitals brings, so the crystal may be unstable against one.", "The strongest bonds, judged by their lengths, form separate GeC₁₂N₂H₈Br₂ groups, and the shortest contact between those is H–H at 2.14 Å. Between atoms other than H it is C–C at 3.14 Å.", "The formation energy is relative to N₂ molecules, H₂ molecules, diamond Ge, graphite and solid Br₂.", "No moments survive from a start with parallel spins.", "The band gap is indirect, from the zone-boundary point k = (0.5, 0.5, 0) to the zone-boundary point k = (0.5, 0.5, 0.5). The least direct gap lies at a point near k = (0.7, 0, 0.34). Here k is in the reciprocal axes of the conventional cell.", "In our tests on crystals of molecules, so narrow a gap in r²SCAN+rVV10 was typically 25 to 40% narrower than HSE06's, which may itself be too narrow."]}, "run_times": {"relaxation_and_ground_state": ["The learned potential PET-MAD, first guess at the structure, which DFT may not use (50 atoms): 19 s on 4 vCPUs (Intel Xeon).", "r²SCAN+rVV10 single point, 2 runs (50 atoms, 16 k-points, spin-polarised): 17 to 25 s each on 16 vCPUs (Intel Xeon).", "r²SCAN+rVV10 relaxation, 5 runs (50 atoms): from 16 s (12 k-points, 9 steps) to 49 s (16 k-points, 12 steps) on 16 vCPUs, summing to 2.3 min.", "r²SCAN+rVV10 single point with band energies, 2 runs (50 atoms, 16 k-points): 34 s (bands at 60 k-points) and 40 s (bands at 52 k-points) on 16 vCPUs (Intel Xeon).", "Together these used 69 vCPU-minutes."]}}